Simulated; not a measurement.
{"formula": "CrHf3Se8", "space_group": "R-3m", "property": "band gap", "method": {"name": "HSE06, without phonons or spin–orbit coupling", "program": "dft", "known_error": "In our tests HSE06 left no gap in two magnets that are measured to have one of about 1 eV or more."}, "notes": ["The calculation keeps the crystal's symmetry, so it could miss a gap that needs orbitals or charges to order, or atoms to pair.", "The remaining notes are on the crystal's structure and ground state.", "Without a U, r²SCAN+rVV10 can turn an insulating sulfide or selenide with moments into a metal, as r²SCAN did GaV₄S₈ in our tests, though most such metals had no gap in HSE06 either.", "r²SCAN+rVV10 can give a metal moments that are too large, or that the real one lacks, and can choose the wrong order."], "caution": "The crystal's structure or ground state is in some doubt; see the notes after the results.", "structure": {"cell": {"a": 7.361, "c": 18.88}, "sites": [["Cr", "3a", 0, 0, 0], ["Hf", "9e", 0.5, 0, 0], ["Se", "6c", 0, 0, 0.2487], ["Se", "18h", 0.1612, 0.8388, 0.0815]], "relaxed_in": "r²SCAN+rVV10", "starting_structure": "a calculated one from the Alexandria database"}, "values": {"band_gap_eV": 0.0}, "ground_state": {"method": "r²SCAN+rVV10", "program": "dft", "energy_above_hull_meV_per_atom": 50, "band_gap_eV": 0.0, "band_gap_with_spin_orbit_eV": 0.0, "magnetic_order": "antiferromagnetic", "kind_of_order_is_decided_in_this_method": false}, "notes_on_the_results": {"notes": ["The remaining notes are on the crystal's structure and ground state.", "The crystal's relaxation began in space group C2/m with 12 atoms in the primitive cell, and ended within 0.03 Å of the higher symmetry of space group R-3m.", "The magnetic order is undecided, since the lowest states are too close to rank with confidence.", "The ground state's Fermi level lies about 0.5 eV below a gap of about 0.7 eV, with 2 holes between them for every 24 atoms."]}, "run_times": {"this_property": ["HSE06 single point with band energies, 2 runs (24 atoms, 18 k-points, bands at 8 k-points, spin-polarised): 3.4 to 4.0 min each on 32 vCPUs (AMD EPYC).", "PBEsol+U single point, 6 runs (24 atoms, 4 k-points, spin-polarised): 10 to 22 s each on 4 vCPUs (AMD EPYC), summing to 1.7 min.", "PBEsol+U search for the lowest filling of the orbitals (24 atoms, 4 k-points, spin-polarised, light settings): 14 s on 4 vCPUs (AMD EPYC).", "Together these used 4.0 vCPU-hours."]}}